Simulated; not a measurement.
{"formula": "NbWMo", "space_group": "I4mm", "property": "relaxed structure and formation energy", "method": {"name": "r²SCAN", "program": "dft", "known_error": "On alloys and other crystals with few anions or none in our tests, it missed measured formation enthalpies by 0.05 eV per atom and volumes by 1.5% on average. Its competing phases and elements may have used any of our builds. Put on one zero, their energies agreed within 0.13 meV per atom in nine of ten, but about one magnetic run in fifty ended in another state."}, "notes": ["A learned potential took the relaxation's first steps, and DFT finished it. No distortion of lower symmetry was looked for, except any that an order of spins or orbitals brings, so the crystal may be unstable against one.", "The values with spin–orbit coupling rest on a further run, with no atom moved. All the others leave it out.", "The hull is built from a list of measured and predicted phases of these elements, in the same method. Most of those were relaxed by a learned potential and then loosely by DFT, which in a few left the potential's cell as it was.", "In our tests the cohesive energies of 22 transition metals missed by 0.4 eV per atom on average, and a compound carries its elements' errors in proportion.", "The states at the Fermi level are averaged over about 0.1 eV.", "The formation energy is relative to bcc Nb, bcc W and bcc Mo."], "structure": {"cell": {"a": 3.196, "c": 9.654}, "sites": [["Nb", "2a", 0, 0, 0], ["W", "2a", 0, 0, 0.328], ["Mo", "2a", 0, 0, 0.6692]], "relaxed_in": "r²SCAN", "before_relaxation": {"source": "a calculated one from the Alexandria database", "space_group": "I4mm", "cell": {"a": 3.212, "c": 9.673}, "sites": [["Nb", "2a", 0, 0, 0], ["W", "2a", 0, 0, 0.3286], ["Mo", "2a", 0, 0, 0.6692]]}}, "values": {"formation_energy_eV_per_atom": -0.092, "energy_above_hull_meV_per_atom": 14, "cohesive_energy_eV_per_atom": 6.77, "band_gap_eV": 0.0, "states_at_fermi_level_per_eV_per_atom": 0.37, "unenhanced_sommerfeld_coefficient_mJ_per_K2_per_mol_of_atoms": 0.86, "density_g_per_cm3": 12.55, "volume_Å3_per_atom": 16.44, "magnetic_order": "none", "formation_energy_with_spin_orbit_eV_per_atom": -0.083, "band_gap_with_spin_orbit_eV": 0.0, "states_at_fermi_level_with_spin_orbit_per_eV_per_atom": 0.37, "dimensions_of_bonding": 3, "is_polar": true, "nearest_neighbours_Å": {"W–Mo": 2.73, "Nb–Mo": 2.79}, "neighbours": {"Nb": "5 Mo (4 at 2.79 and 1 at 3.19 Å), 5 W (4 at 2.80 and 1 at 3.17 Å) and 4 Nb at 3.20 Å", "W": "5 Mo (4 at 2.73 and 1 at 3.29 Å), 5 Nb (4 at 2.80 and 1 at 3.17 Å) and 4 W at 3.20 Å", "Mo": "5 W (4 at 2.73 and 1 at 3.29 Å), 5 Nb (4 at 2.79 and 1 at 3.19 Å) and 4 Mo at 3.20 Å"}, "lowest_mixture_of_other_formulas": [{"formula": "Nb3W2Mo3", "space_group": "Immm", "share_of_atoms": 0.762, "formation_energy_eV_per_atom": -0.117, "structure_is_by_analogy": true}, {"formula": "NbW5", "space_group": "Cmmm", "share_of_atoms": 0.143, "formation_energy_eV_per_atom": -0.05, "structure_is_from": "Alexandria"}, {"formula": "NbWMo2", "space_group": "Fm-3m", "share_of_atoms": 0.095, "formation_energy_eV_per_atom": -0.107, "structure_is_from": "OQMD"}], "energy_above_that_mixture_meV_per_atom": 14}, "notes_on_the_results": {"notes": ["Another structure of this formula, one from the Materials Project in space group Fmm2, lies 34 meV per atom above the crystal.", "The relaxed crystal is itself among the listed phases, one from Alexandria.", "No lower state came from starting with parallel spins."]}, "run_times": {"relaxation_and_ground_state": ["The learned potential PET-MAD, first guess at the structure, which DFT may not use (3 atoms): 16 s on 4 vCPUs (AMD EPYC).", "r²SCAN single point, 4 runs (3 atoms): from 5 s (200 k-points, spin-polarised) to 9 s (800 k-points, spin-polarised, light settings) on 4 vCPUs (AMD EPYC), summing to 27 s.", "r²SCAN relaxation (3 atoms, 800 k-points, 8 steps): 13 s on 4 vCPUs (AMD EPYC).", "r²SCAN relaxation (3 atoms, 4,608 k-points, 7 steps): 12 s on 16 vCPUs (AMD EPYC).", "r²SCAN single point with band energies (3 atoms, 864 k-points, bands at 349 k-points): 15 s on 4 vCPUs (AMD EPYC).", "r²SCAN single point with density of states (3 atoms, 3,087 k-points): 15 s on 4 vCPUs (AMD EPYC).", "r²SCAN+SOC single point with density of states (3 atoms, 3,087 k-points): 14 s on 16 vCPUs (AMD EPYC).", "Together these used 13 vCPU-minutes."]}}